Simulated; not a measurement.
{"formula": "Zr3O", "space_group": "R32", "property": "electric field gradients and quadrupole couplings", "method": {"name": "r²SCAN", "program": "dft", "known_error": "In our tests on 74 crystals, 83 quadrupole couplings of various elements lay typically 10% from the measured ones, and within 25% four times in five, though small ones can be far off."}, "notes": ["The gradients are for atoms at rest. Vzz is the tensor's principal value of largest size. A coupling is the size of eQVzz/h, for the isotope's tabulated quadrupole moment Q (Stone, IAEA, INDC(NDS)-0833, 2021). A site's number counts its element's sites in the structure's order."], "caution": "Some of these results are doubtful; see the notes after them.", "structure": {"cell": {"a": 5.654, "c": 31.167}, "sites": [["Zr", "9d", 0.3402, 0, 0], ["Zr", "9e", 0.3426, 0, 0.5], ["Zr", "18f", 0.0011, 0.6592, 0.0836], ["O", "6c", 0, 0, 0.2085], ["O", "6c", 0, 0, 0.3748]], "relaxed_in": "r²SCAN", "starting_structure": "a calculated one from the Materials Project"}, "values": {"sites": {"Zr1": {"Vzz_1e21_V_per_m2": -3.2, "asymmetry": 0.87, "isotope": "91Zr", "quadrupole_coupling_size_MHz": 13.6, "highest_NQR_line_MHz": 3.68}, "Zr2": {"Vzz_1e21_V_per_m2": -3.83, "asymmetry": 0.68, "isotope": "91Zr", "quadrupole_coupling_size_MHz": 16.3, "highest_NQR_line_MHz": 4.55}, "Zr3": {"Vzz_1e21_V_per_m2": -3.35, "asymmetry": 0.84, "isotope": "91Zr", "quadrupole_coupling_size_MHz": 14.2, "highest_NQR_line_MHz": 3.87}, "O1": {"Vzz_1e21_V_per_m2": -0.38, "asymmetry": 0.0, "Vzz_axis": "along c", "isotope": "17O", "quadrupole_coupling_size_MHz": 0.233, "highest_NQR_line_MHz": 0.07}, "O2": {"Vzz_1e21_V_per_m2": -0.47, "asymmetry": 0.0, "Vzz_axis": "along c", "isotope": "17O", "quadrupole_coupling_size_MHz": 0.289, "highest_NQR_line_MHz": 0.087}}}, "ground_state": {"method": "r²SCAN", "program": "dft", "energy_above_hull_meV_per_atom": 0, "magnetic_order": "none"}, "notes_on_the_results": {"notes": ["By Löwdin's projections, O1's p orbital along the axis of Vzz holds 1.65 electrons, and the two across it 1.64 each on average; O2's p orbital along the axis of Vzz holds 1.65 electrons, and the two across it 1.64 each on average. These counts move charge from anions to cations, so they compare only between sites with like neighbours, and to about 0.03 electron. So small an imbalance says little about the gradient.", "At Zr1, Zr2 and Zr3, a coarser mesh of k-points may change the gradient by up to a quarter, or by 0.04 × 10²¹ V/m² where it is small.", "Where the asymmetry is near 1, Vzz's sign and axis say little."]}, "run_times": {"this_property": ["r²SCAN single point with electric field gradients, 2 runs (16 atoms): 19 s (392 k-points) and 22 s (722 k-points) on 16 vCPUs (AMD EPYC).", "r²SCAN single point (16 atoms, 392 k-points): 11 s on 16 vCPUs (AMD EPYC).", "Together these used 14 vCPU-minutes."]}}